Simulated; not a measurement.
{"formula": "Li3Cr2NpS6", "space_group": "C2/m", "property": "relaxed structure and formation energy", "method": {"name": "r²SCAN", "program": "dft", "known_error": "On compounds of Pa to Cm in our tests, with or without rVV10, it missed over 50 measured formation enthalpies by 0.07 to 0.08 eV per atom and 147 volumes by 2.2% on average."}, "notes": ["A learned potential took the relaxation's first steps, and DFT finished it. No distortion of lower symmetry was looked for, except any that an order of spins or orbitals brings, so the crystal may be unstable against one.", "The values with spin–orbit coupling rest on a further run, with no atom moved and the spins started along c. All the others leave it out. With Pa to Cm we haven't tested the coupling's effect on the formation energy against measurement, and it can differ much between functionals and between programs.", "The hull is built from a list of measured and predicted phases of these elements, in the same method. Most of those were relaxed by a learned potential and then loosely by DFT, which in a few left the potential's cell as it was.", "In our tests the cohesive energies of 22 transition metals missed by 0.4 eV per atom on average, and a compound carries its elements' errors in proportion.", "In our tests the cohesive energies of Th to Cm missed by up to 1 eV per atom.", "A label such as Li1 counts that element's sites, in the structure's order.", "The formation energy is relative to bcc Li, antiferromagnetic bcc Cr, α-Np and orthorhombic S₈.", "Our list of phases has no other structure of this formula, so none was compared.", "A partly filled 5f shell has several states in r²SCAN, and a calculation can end in one that is up to 0.1 eV per atom above the lowest, with another gap and another ranking of the magnetic orders.", "The moments on neptunium are the spins alone, without the orbital moment, which opposes the spin and is usually as large or larger. The real moments on neptunium, and their order, may be quite different, or they may vanish.", "Neptunium has no stable isotope, so this crystal is radioactive.", "With spin–orbit coupling a gap in r²SCAN is usually too narrow, so it needn't be nearer the real one than the gap without.", "r²SCAN can choose the wrong magnetic order, or give one to a crystal that really has none."], "caution": "Some of these results are doubtful; see the notes after them.", "structure": {"cell": {"a": 6.321, "b": 10.979, "c": 6.454, "beta": 109.04}, "sites": [["Li", "2a", 0, 0, 0], ["Li", "4g", 0, 0.332, 0], ["Cr", "4h", 0, 0.1671, 0.5], ["Np", "2d", 0, 0.5, 0.5], ["S", "4i", 0.2106, 0, 0.7364], ["S", "8j", 0.2392, 0.1845, 0.267]], "relaxed_in": "r²SCAN", "before_relaxation": {"source": "a calculated one from the Alexandria database", "space_group": "C2/m", "cell": {"a": 6.278, "b": 10.872, "c": 6.457, "beta": 108.86}, "sites": [["Li", "2a", 0, 0, 0], ["Li", "4g", 0, 0.335, 0], ["Cr", "4h", 0, 0.167, 0.5], ["Np", "2d", 0, 0.5, 0.5], ["S", "4i", 0.2201, 0, 0.737], ["S", "8j", 0.2424, 0.1794, 0.265]]}}, "values": {"formation_energy_eV_per_atom": -1.458, "energy_above_hull_meV_per_atom": 52, "cohesive_energy_eV_per_atom": 4.27, "band_gap_eV": 0.62, "gap_is_direct": false, "least_direct_gap_eV": 0.67, "density_g_per_cm3": 4.35, "volume_Å3_per_atom": 17.64, "magnetic_order": "antiferromagnetic", "kind_of_order_is_decided_in_this_method": true, "net_moment_μB_per_formula_unit": 0.0, "formation_energy_with_spin_orbit_eV_per_atom": -1.445, "band_gap_with_spin_orbit_eV": 0.47, "dimensions_of_bonding": 3, "is_polar": false, "nearest_neighbours_Å": {"Cr–S": 2.45, "Li–S": 2.48, "Np–S": 2.73}, "neighbours": {"Li1": "6 S (2 at 2.48 and 4 at 2.77 Å) [LiS₆ octahedron, uneven bonds, angles 83 to 97°]", "Li2": "6 S (2 at 2.49, 2 at 2.75 and 2 at 2.76 Å) [LiS₆ octahedron, uneven bonds, angles 83 to 99°]", "Cr": "6 S (2 at 2.45, 2 at 2.46 and 2 at 2.48 Å) [CrS₆ octahedron, angles 84 to 97°]", "Np": "6 S (4 at 2.73 and 2 at 2.74 Å) [NpS₆ octahedron, angles 84 to 96°]", "S1": "2 Cr at 2.48 Å, 3 Li (1 at 2.48 and 2 at 2.76 Å) and 1 Np at 2.74 Å", "S2": "2 Cr at 2.45 and 2.46 Å, 3 Li (1 at 2.49, 1 at 2.75 and 1 at 2.77 Å) and 1 Np at 2.73 Å"}, "shortest_distances_of_other_pairs_Å": {"Li–Li": 3.64, "Cr–Cr": 3.65, "Cr–Np": 3.65, "Li–Cr": 3.7, "Li–Np": 3.71}, "lowest_mixture_of_other_formulas": [{"formula": "LiCrS2", "space_group": "P-3m1", "share_of_atoms": 0.667, "formation_energy_eV_per_atom": -1.299, "structure_is_from": "the Materials Project"}, {"formula": "Np2S3", "space_group": "Pnma", "share_of_atoms": 0.208, "formation_energy_eV_per_atom": -2.181, "structure_is_from": "the Materials Project"}, {"formula": "Li2S", "space_group": "Fm-3m", "share_of_atoms": 0.125, "formation_energy_eV_per_atom": -1.511, "structure_is_from": "the Materials Project"}], "energy_above_that_mixture_meV_per_atom": 52}, "notes_on_the_results": {"notes": ["Through its 6 S, each Li shares edges with 6 Li, 4 Cr and 2 Np, and corners with 4 Cr and 2 Np. Through its 6 S, Cr shares edges with 6 Li, 3 Cr and 3 Np, and corners with 6 Li. Through its 6 S, Np shares edges with 6 Li and 6 Cr, and corners with 6 Li.", "In its magnetic order, a distortion strains the crystal by up to 0.3% and shifts atoms by up to 0.03 Å, which is averaged out in the structure that is given.", "Its gap is called direct or indirect in the zone of the magnetic cell, which is twice as large as the crystal's primitive cell and folds its bands. r²SCAN puts the filled 5f levels of neptunium too high and the empty ones too low, so the real gap may be much wider than r²SCAN's.", "Spin–orbit coupling changes the gap by at most a third, and on average narrows the direct gaps by under a third of the least one, so the bands are taken not to be inverted by it."]}, "run_times": {"relaxation_and_ground_state": ["The learned potential PET-OMat, first guess at the structure, which DFT may not use (12 atoms): 7 s on 4 vCPUs (AMD EPYC).", "r²SCAN single point, 4 runs (12 atoms, spin-polarised): from 35 s to 69 s (both of those: 4×4×4 k-mesh, light settings) on 4 vCPUs (Intel Xeon), summing to 3.2 min.", "r²SCAN single point, 15 runs (spin-polarised): from 23 s (24 atoms, 32 k-points, light settings) to 4.8 min (24 atoms, 108 k-points) on 16 vCPUs, summing to 19 min.", "r²SCAN relaxation, 3 runs (spin-polarised): from 94 s (12 atoms, 100 k-points, 8 steps) to 7.8 min (24 atoms, 50 k-points, 5 steps) on 16 vCPUs (Intel Xeon), summing to 14 min.", "r²SCAN relaxation, with its SCF unconverged (24 atoms, 50 k-points, spin-polarised, 2 steps): 1.9 min on 16 vCPUs (Intel Xeon).", "r²SCAN single point with band energies, 4 runs (24 atoms, spin-polarised): from 3.7 min (32 k-points, bands at 13 k-points) to 6.5 min (108 k-points, bands at 82 k-points) on 16 vCPUs (Intel Xeon), summing to 22 min.", "r²SCAN+SOC single point with band energies, 2 runs (24 atoms, 32 k-points): 14 min (bands at 13 k-points) and 39 min (with a search for the band edges over many further k-points) on 16 vCPUs (Intel Xeon).", "Together these used 29 vCPU-hours."]}}